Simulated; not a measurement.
{"formula": "TlCaInCl6", "space_group": "P-31c", "property": "electric field gradients and quadrupole couplings", "method": {"name": "r²SCAN+rVV10", "program": "dft", "known_error": "In our tests on 74 crystals, 83 quadrupole couplings of various elements lay typically 10% from the measured ones, and within 25% four times in five, though small ones can be far off."}, "notes": ["The gradients are for atoms at rest. Vzz is the tensor's principal value of largest size. A coupling is the size of eQVzz/h, for the isotope's tabulated quadrupole moment Q (Stone, IAEA, INDC(NDS)-0833, 2021).", "Spin–orbit coupling is left out, which can move the gradients at and beside Tl and In. In our tests it moved some heavy elements' by next to nothing, and Bi's in Bi₂Se₃ by over half.", "We haven't compared a gradient at Tl with measurement, so the known error doesn't cover it.", "The remaining notes are on the crystal's structure and ground state.", "Without spin–orbit coupling, the gap in r²SCAN+rVV10 of a halide of Tl or Pb is typically about 10% too narrow."], "values": {"sites": {"Tl": {"Vzz_1e21_V_per_m2": -1.23, "asymmetry": 0.0}, "Ca": {"Vzz_1e21_V_per_m2": 0.76, "asymmetry": 0.0, "isotope": "43Ca", "quadrupole_coupling_size_MHz": 0.752, "highest_NQR_line_MHz": 0.161}, "In": {"Vzz_1e21_V_per_m2": -0.36, "asymmetry": 0.0, "isotope": "115In", "quadrupole_coupling_size_MHz": 6.8, "highest_NQR_line_MHz": 1.13}, "Cl": {"Vzz_1e21_V_per_m2": 10.4, "asymmetry": 0.47, "Vzz_axis": "towards a neighbouring In", "isotope": "35Cl", "quadrupole_coupling_size_MHz": 20.6, "highest_NQR_line_MHz": 10.7}}}, "structure": {"cell": {"a": 6.892, "c": 13.207}, "sites": [["Tl", "2b", 0, 0, 0], ["Ca", "2c", "1/3", "2/3", 0.25], ["In", "2d", "2/3", "1/3", 0.25], ["Cl", "12i", 0.0218, 0.3835, 0.638]], "relaxed_in": "r²SCAN+rVV10", "starting_structure": "a calculated one from the Alexandria database"}, "ground_state": {"method": "r²SCAN+rVV10", "program": "dft", "energy_above_hull_meV_per_atom": 26, "magnetic_order": "none"}, "notes_on_the_results": {"notes": ["By Löwdin's projections, Cl's p orbital along the axis of Vzz holds 1.70 electrons, and the two across it 1.88 each on average. These counts move charge from anions to cations, so they compare only between sites with like neighbours, and to about 0.03 electron. In our tests an imbalance of under 0.2 electron followed the gradient poorly."]}, "run_times": {"this_property": ["r²SCAN+rVV10 single point with electric field gradients (18 atoms, 75 k-points): 34 s on 4 vCPUs (Intel Xeon).", "r²SCAN+rVV10 single point (18 atoms, 75 k-points): 46 s on 4 vCPUs (Intel Xeon).", "Together these used 5.3 vCPU-minutes."]}}